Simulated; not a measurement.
{"title": "CHF₃ breaking the Si–O back bond of (*O)₃SiF, on amorphous SiO₂ with 4.1 OH per nm², at site 1", "sort": "cleavage of a back bond", "process": "chemical etching, by neutral molecules or atoms in a vacuum, with no ions, light or solvent", "equation": "(*O)₃SiF + CHF₃(g) → (*O)₂SiF₂ + *OCHF₂", "notation": "A star marks an atom that is bound to the rest of the solid, a dot a dangling bond, and (g) one molecule or atom in the gas.", "surface": "amorphous SiO₂ with 4.1 OH per nm². On the reacting Si atom, F took the place of OH. The values are those of this slab's site 1 alone, and a glass's other sites can differ widely, even with the same formula.", "molecules": ["CHF₃, trifluoromethane"], "series": [{"series": "A molecule breaks one of a surface atom's bonds (the proton's relay: none; the surface: amorphous SiO₂ with 4.1 OH per nm²; the site: 1; the bond: to *O (a back bond); the atom's end groups: F; the atom's bonds to the solid: 3)", "what_changes": "the etchant", "here": "CHF₃"}, {"series": "A molecule breaks one of a surface atom's bonds (the etchant: CHF₃; the proton's relay: none; the atom's end groups: F; the atom's bonds to the solid: 3; the kind of bond: one to the solid)", "what_changes": "the surface and its site", "here": "amorphous SiO₂ with 4.1 OH per nm²; site 1; (*O)₃SiF; bond to *O (a back bond)"}, {"series": "A molecule breaks one of a surface atom's bonds (the etchant: CHF₃; the proton's relay: none; the surface: amorphous SiO₂ with 4.1 OH per nm²; the site: 1; the atom's end groups at first: F; the kind of bond: one to the solid; the earlier steps' gas: HF)", "what_changes": "the number of earlier steps on that atom", "here": "0, (*O)₃SiF, bond to *O (a back bond)"}], "method": {"slab": "The slab was cut from a glass that the learned potential PET-MAD-S 1.6 quenched from the melt, and that r²SCAN+rVV10 relaxed to zero stress. Its lower part is held, and the cut bonds there are capped with H or OH. That potential chose which silanols to condense, and annealed the top, and r²SCAN+rVV10 then chose among several forms. For this record DFT relaxed all but the 34 held atoms of the slab's 100 (Si₂₉H₁₁O₅₉F), in a periodic cell of 12.05 by 12.04 Å at 91° (1.45 nm²) that is 25 Å high. The cell's sides and the held atoms' places were set beforehand, with our DFT code, another plane-wave PAW code.", "dft": "Plane-wave PAW DFT in VASP 6.6.1, with a cutoff of 500 eV, the Γ point alone, Gaussian smearing of 0.01 eV and a dipole correction. Each gas is one molecule in a box, at the same cutoff. The PAW datasets are VASP's C_GW_new, F_GW_new, H_GW, O_GW_new and Si, whose projectors are applied in real space on slabs. Structures were converged on r²SCAN+rVV10's own forces, to 0.03 eV/Å unless a doubt says otherwise, by our optimiser, in which a learned potential only chooses the next point. Each energy is then a single point from a fresh start, with its total moment held at a whole number. Where a closed shell on a slab had orbitals that polarise easily, or a narrow gap, a start with opposed moments was tried too, and a triplet if that won, if the gap was narrow or, in r²SCAN+rVV10, if one atom had filled and empty levels close together. A molecule with a small gap was tried at other total moments. Other methods began from r²SCAN+rVV10's moments, and on a slab kept an open shell's total. The lowest state is given, and that search can miss a lower one. The values in HSE06-D3(BJ), rev-vdW-DF2 and RPBE are such single points on r²SCAN+rVV10's structures, and not those methods' own minima or saddles. RPBE has no dispersion term, so can put a state that dispersion binds, as it does a large adsorbed molecule, far too high. Short launches in RPBE start each run, seed its spins, and print the charges of r²SCAN+rVV10's orbitals, which they then hold still. Their energies and forces, of which VASP can warn, aren't used. HSE06's exact exchange is on VASP's coarser grid (PRECFOCK = Fast), which by an estimate puts about 1% of such cases off by 0.02 to 0.05 eV, or over 10% of a small value.", "search": "Paths were searched with the potential PET-MAD (PET-MAD-S 1.6, learned from r²SCAN without spin), with D3(BJ) added. From 3 choices of reacting atoms it relaxed 241 poses with the bonds half made, tried to climb from 32 of them to saddles, and drove the bonds from 16 other starts, and found 14 paths, repeats included. 5 of the lowest paths were then tried in DFT. The record gives one that runs downhill from the gas if there is one, and otherwise the lowest, preferring those without side reactions. Each saddle has a negative curvature in DFT, and was followed down on both sides. A lower path, or another reaction altogether, may exist. Any barrier between the gas and the path's start wasn't searched for in DFT. Beside those counts, a second search from 40 new starts, with another learned potential, offered DFT no further path. The lowest product was also sought by a second search, from new starts.", "clusters": "A value “on a cluster” is the slab's in HSE06-D3(BJ), plus the named method's less HSE06-D3(BJ)'s on CH6F4O3Si2, which is cut from each structure around the reacting atoms, with H on its 5 cut bonds. A gas is its own cluster. Those runs are PySCF's, all-electron and scalar-relativistic (X2C), with density fitting and no counterpoise correction. The functionals are in x2c-TZVPPall with added diffuse functions, and the VV10 and rVV10 terms are evaluated on densities that were converged without them. CCSD(T) is on restricted Hartree–Fock orbitals in x2c-TZVPPall, with a frozen core, and without the empty natural orbitals that MP2 and HSE06 hardly fill. MP2 adds those orbitals and the step to x2c-QZVPPall with diffuse functions, without extrapolating. Whatever the cluster leaves out, such as most of a molecule's binding by dispersion, stays the hybrid's. As a test of the cut, the change from r²SCAN+rVV10 to HSE06-D3(BJ) in the barrier differs by 0.12 eV between cluster and slab, or 5% of that value. In six steps of deposition, ωB97M-V's values on a cluster lay a mean 0.07 eV (6%) from its values on the whole slab in our DFT code, mostly binding more, and 0.19 eV (25%) for one adsorption.", "zero_point_terms": "They are harmonic, from the vibrations of 11 atoms at and around the reacting bonds, with all the others held. DFT's are from central differences of 0.03 Å, which soften the turning of an X–H, so that a free H₂'s or HF's reads up to about 200i cm⁻¹. "}, "known_errors": ["Where 17 saddles from the same search were set against experiments, mostly for small molecules on silicon and metals, r²SCAN+rVV10's energy from the gas was off by 0.38 eV on average (70% of their mean size), and too low in 16. Against seven measured activation energies of eliminations from silanes, halodisilanes and germanes in the gas, r²SCAN+rVV10 with zero-point terms was off by 0.18 eV on average (8%), and missed our mark on the changes between like reactions (0.28 eV off, or about 100% of their mean size). On those molecules ωB97M-V (7%) and CCSD(T) (5%) met our marks. The highest step of one atom's removal didn't predict the measured activation energies of eight whole etches of Si and SiO₂, and missed our mark. Three of those, all by halogens or their atoms, had a stage for which no path to a stable product was found, and the other five were off by 0.8 eV on average (about 80%). These checks, and any counts of repeated searches, are from calculations in our DFT code, another code. The quickest 26 of 28 steps that were searched afresh in both codes had the same sort of outcome, though in one a search found only a part of the path. Their r²SCAN+rVV10 barriers and other energies differed by a mean 0.018 eV (under 2%), and by at most 0.05 eV but for two reaction energies (0.13 and 0.28 eV), whose searches probably found different products. The other 2 weren't compared.", "In a random 44 steps with a whole barrier, a harder search from another seed moved that by a mean 0.04 eV (3%), and lowered no highest saddle by over 0.05 eV, but in two it found only a barrier 0.3 or 0.5 eV (5 or 48%) higher. Of eight with a partial or stray path, it lowered one by 1.05 eV (75% of those barriers' mean). Of 11 with no barrier, it gave a saddle in one. ", "Energies are electronic ones, extrapolated to no smearing, with no zero-point, thermal or entropy terms and no spin–orbit coupling. They hold for this slab and coverage, and the slab's size wasn't varied for this case."], "doubts": ["This is one patch of 1.5 nm² of one glass, whose sites differ from each other and from other patches'. It has strained small rings, and hollows about 5 Å deep.", "Some of these results are doubtful; see the notes after them."], "reacting_bonds": {"mechanism_searched": "The reacting Si atom gains F, and the O atom from which it parts gains CHF₂.", "site_and_mechanism": "directly", "bonds_to_form": ["Si74–F103", "O63–C101"], "bonds_to_break": ["F103–C101", "Si74–O63"]}, "outcome": "One saddle was found on the path.", "values": [{"quantity": "barrier", "definition": "The energy of the saddle less that of the adsorbed complex. The path itself starts 0.27 eV above the latter, and no barrier between those two was calculated.", "eV": {"r²SCAN+rVV10": 2.38, "CCSD(T) on a cluster": 2.52, "HSE06-D3(BJ)": 2.52, "rev-vdW-DF2": 2.25, "RPBE": 2.33, "ωB97M-V on a cluster": 2.39}, "agreement": "The slab's 3 methods with dispersion span 0.27 eV, or 11% of r²SCAN+rVV10's value.", "zero_point_term_to_add_eV": {"r²SCAN+rVV10": -0.1}}, {"quantity": "saddle's energy from the gas", "definition": "The energy of the saddle less that of the reactants apart. It's negative where the saddle lies below the gas's level.", "eV": {"r²SCAN+rVV10": 1.98, "CCSD(T) on a cluster": 2.22, "HSE06-D3(BJ)": 2.25, "rev-vdW-DF2": 1.94, "RPBE": 2.65, "ωB97M-V on a cluster": 2.08}, "agreement": "The slab's 3 methods with dispersion agree on the sign, and span 0.31 eV, or 16% of r²SCAN+rVV10's value. RPBE, without dispersion, has the same sign as r²SCAN+rVV10.", "zero_point_term_to_add_eV": {"r²SCAN+rVV10": -0.07}}, {"quantity": "reverse barrier", "definition": "The energy of the saddle less that of the path's end.", "eV": {"r²SCAN+rVV10": 3.44, "CCSD(T) on a cluster": 3.59, "HSE06-D3(BJ)": 3.58, "rev-vdW-DF2": 3.31, "RPBE": 3.51, "ωB97M-V on a cluster": 3.43}, "agreement": "The slab's 3 methods with dispersion span 0.27 eV, or 8% of r²SCAN+rVV10's value.", "zero_point_term_to_add_eV": {"r²SCAN+rVV10": -0.09}}, {"quantity": "largest rise", "definition": "Each method's own largest rise from one state to a later one, between the reactants and the products, among the states that it calculated. In r²SCAN+rVV10 it's from the adsorbed complex to the saddle.", "eV": {"r²SCAN+rVV10": 2.38, "CCSD(T) on a cluster": 2.52, "HSE06-D3(BJ)": 2.52, "rev-vdW-DF2": 2.25, "RPBE": 2.65, "ωB97M-V on a cluster": 2.39}, "agreement": "The slab's 3 methods with dispersion span 0.27 eV, or 11% of r²SCAN+rVV10's value.", "zero_point_term_to_add_eV": {"r²SCAN+rVV10": -0.1}}, {"quantity": "adsorption energy", "definition": "The energy of the adsorbed complex less that of the reactants apart. It's negative where the gas binds, before it reacts. Only places near the reacting sites were searched.", "eV": {"r²SCAN+rVV10": -0.4, "CCSD(T) on a cluster": -0.3, "HSE06-D3(BJ)": -0.27, "rev-vdW-DF2": -0.31, "RPBE": 0.31, "ωB97M-V on a cluster": -0.31}, "agreement": "The slab's 3 methods with dispersion agree on the sign, and span 0.13 eV, or 32% of r²SCAN+rVV10's value. RPBE, without dispersion, has the opposite sign to r²SCAN+rVV10.", "zero_point_term_to_add_eV": {"r²SCAN+rVV10": 0.02}}, {"quantity": "reaction energy", "definition": "The energy of the path's end less that of the reactants apart. It's negative where the step releases energy. The product is the minimum in which this path ends, and may not be the lowest.", "eV": {"r²SCAN+rVV10": -1.47, "CCSD(T) on a cluster": -1.37, "HSE06-D3(BJ)": -1.33, "rev-vdW-DF2": -1.36, "RPBE": -0.87, "ωB97M-V on a cluster": -1.35}, "agreement": "The slab's 3 methods with dispersion agree on the sign, and span 0.14 eV, or 10% of r²SCAN+rVV10's value. RPBE, without dispersion, has the same sign as r²SCAN+rVV10.", "zero_point_term_to_add_eV": {"r²SCAN+rVV10": 0.02}}], "rate_constants": {"about": "log₁₀ of rates in s⁻¹ over one saddle at one site, by harmonic transition-state theory. Each takes its method's energies, and r²SCAN+rVV10's quantum vibrations of the atoms that the zero-point terms cover, with those under 50 cm⁻¹ raised to that. The spread is that of the methods with dispersion. It isn't the whole error, since tunnelling, other paths, anharmonic motion and the other atoms' entropy are left out. None is given where a barrier is too low for the theory, or from a molecule that the method binds by under 3kT. They haven't been checked against measurements, and aren't rates of growth or etching.", "tables": [{"of": "From the gas over the saddle. It's for a free site and an ideal gas at 1 Torr, and holds while adsorbed molecules mostly desorb again. None is given where they would mostly fill the site.", "rates": [{"celsius": 25, "log10_per_second": {"r²SCAN+rVV10": -31.5, "CCSD(T) on a cluster": -35.6, "HSE06-D3(BJ)": -36.1, "rev-vdW-DF2": -31.0, "RPBE": -42.8, "ωB97M-V on a cluster": -33.3}, "spread_in_decades": 5.1}, {"celsius": 250, "log10_per_second": {"r²SCAN+rVV10": -17.3, "CCSD(T) on a cluster": -19.7, "HSE06-D3(BJ)": -20.0, "rev-vdW-DF2": -17.0, "RPBE": -23.8, "ωB97M-V on a cluster": -18.3}, "spread_in_decades": 3.0}, {"celsius": 600, "log10_per_second": {"r²SCAN+rVV10": -9.6, "CCSD(T) on a cluster": -11.0, "HSE06-D3(BJ)": -11.1, "rev-vdW-DF2": -9.4, "RPBE": -13.4, "ωB97M-V on a cluster": -10.2}, "spread_in_decades": 1.7}]}, {"of": "From the adsorbed complex over the saddle. The molecule can desorb instead, so this doesn't rank gases by how readily they react.", "rates": [{"celsius": 25, "log10_per_second": {"r²SCAN+rVV10": -26.8, "CCSD(T) on a cluster": -29.1, "HSE06-D3(BJ)": -29.2, "rev-vdW-DF2": -24.6, "RPBE": null, "ωB97M-V on a cluster": -26.9}, "spread_in_decades": 4.6}, {"celsius": 250, "log10_per_second": {"r²SCAN+rVV10": -10.2, "CCSD(T) on a cluster": -11.5, "HSE06-D3(BJ)": -11.6, "rev-vdW-DF2": -8.9, "RPBE": null, "ωB97M-V on a cluster": -10.2}, "spread_in_decades": 2.7}, {"celsius": 600, "log10_per_second": {"r²SCAN+rVV10": -1.3, "CCSD(T) on a cluster": -2.1, "HSE06-D3(BJ)": -2.1, "rev-vdW-DF2": -0.5, "RPBE": null, "ωB97M-V on a cluster": -1.3}, "spread_in_decades": 1.6}]}, {"of": "Backwards from the path's end over the saddle.", "rates": [{"celsius": 25, "log10_per_second": {"r²SCAN+rVV10": -44.6, "CCSD(T) on a cluster": -47.2, "HSE06-D3(BJ)": -46.9, "rev-vdW-DF2": -42.4, "RPBE": -45.8, "ωB97M-V on a cluster": -44.4}, "spread_in_decades": 4.8}, {"celsius": 250, "log10_per_second": {"r²SCAN+rVV10": -20.3, "CCSD(T) on a cluster": -21.7, "HSE06-D3(BJ)": -21.6, "rev-vdW-DF2": -19.0, "RPBE": -20.9, "ωB97M-V on a cluster": -20.1}, "spread_in_decades": 2.7}, {"celsius": 600, "log10_per_second": {"r²SCAN+rVV10": -7.3, "CCSD(T) on a cluster": -8.1, "HSE06-D3(BJ)": -8.0, "rev-vdW-DF2": -6.5, "RPBE": -7.7, "ωB97M-V on a cluster": -7.2}, "spread_in_decades": 1.6}]}]}, "notes": ["A separate search over sites and conformers found no product of this equation alone that lies more than 0.05 eV below this path's.", "The first search's path had its top at +1.98 eV from the reactants apart in r²SCAN+rVV10, and a saddle at which none of the step's bonds was clearly changing. So the search was repeated from another seed. That gave a path whose saddles and end reach +2.14 eV, and whose end, which may be no minimum or may have reacted further, lies at -1.47 eV. It was less sound or not clearly better, so this record gives the first. The first's end lies at -1.47 eV."], "states": {"about": "All of these are r²SCAN+rVV10's, unless a key names another method. An atom's number is its place in the cell, and a bonded neighbour is any atom within about 1.3 times the sum of the covalent radii, which at a saddle can be a mere contact. Energies count from the surface before the step, with any arriving gas far away. An imaginary wavenumber is from DFT's curvature along a direction that the optimiser's model gave, so its size is roughly a lower limit. Stiff vibrations are the harmonic ones above 1300 cm⁻¹, of the atoms around the reacting bonds alone. A slab's gap and edges are those of the whole thin slab at its k-points, surface states and underside included, so they aren't the material's own. Where a molecule has no bound empty level, its LUMO is a state of its box. The dipole is the whole cell's, and is positive where its positive end is on top. Bader's charges are from VASP's smooth valence density, in basins that critic2 found, and in tests lay up to 0.23 e from those of our DFT code (about 6% of Si's, and 10% of H's). ", "in_order": [{"state": "the surface before the step", "is": "a minimum", "lengths_Å": {"Si74–O63": 1.63}, "bonded_neighbours_Å": {"O63": "Si74 1.63, Si48 1.63", "Si74": "F100 1.58, O77 1.60, O78 1.61, O63 1.63"}, "bader_charges_e": {"O63": -1.62, "Si74": 3.26}, "gap_eV": {"r²SCAN+rVV10": 6.22, "HSE06-D3(BJ)": 7.35}, "band_edges_from_the_vacuum_eV": {"r²SCAN+rVV10": {"highest_filled": -8.31, "lowest_empty": -2.1}, "HSE06-D3(BJ)": {"highest_filled": -9.27, "lowest_empty": -1.92}}, "dipole_e_Å": -0.65, "angles_deg": {"Si74–O63–Si48": 125}}, {"state": "the arriving gas", "is": "a molecule of CHF₃", "lengths_Å": {"F103–C101": 1.34}, "stiff_vibrations_per_cm": [1368, 1372, 3106], "bonded_neighbours_Å": {"C101": "H102 1.09, F103 1.34, F105 1.34, F104 1.34", "F103": "C101 1.34"}, "bader_charges_e": {"C101": 1.88, "F103": -0.67}, "homo_lumo_gap_eV": {"r²SCAN+rVV10": 9.81, "HSE06-D3(BJ)": 10.62}}, {"state": "the adsorbed complex", "is": "a minimum off the path, the lowest that was found with the gas whole, which may lie at another site", "energy_eV": -0.4, "lengths_Å": {"F103–C101": 1.34, "F104–Si74": 3.19, "F104–F100": 2.78}, "stiff_vibrations_per_cm": [1354, 1369, 3143], "bonded_neighbours_Å": {"Si74": "F100 1.58, O77 1.60, O78 1.61, O63 1.63", "F100": "Si74 1.58", "C101": "H102 1.09, F105 1.34, F103 1.34, F104 1.34", "F103": "C101 1.34", "F104": "C101 1.34"}, "bader_charges_e": {"Si74": 3.26, "F100": -0.83, "C101": 1.86, "F103": -0.67, "F104": -0.67, "sum over the atoms from the gas": -0.02}, "gap_eV": {"r²SCAN+rVV10": 6.23, "HSE06-D3(BJ)": 7.38}, "dipole_e_Å": -0.62}, {"state": "the path's start", "is": "a minimum", "energy_eV": -0.13, "lengths_Å": {"Si74–F103": 3.31, "O63–C101": 3.85, "F103–C101": 1.34, "Si74–O63": 1.63}}, {"state": "the saddle", "is": "a saddle", "energy_eV": 1.98, "lengths_Å": {"Si74–F103": 1.64, "O63–C101": 2.91, "F103–C101": 2.52, "Si74–O63": 1.69}, "angles_deg": {"C101–F103–Si74": 107, "O63–Si74–F103": 105, "F103–C101–O63": 58, "Si74–O63–C101": 91}, "stiff_vibrations_per_cm": [1359, 1516, 2162], "bonded_neighbours_Å": {"O63": "Si48 1.62, Si74 1.69", "Si74": "F103 1.64, F100 1.76, O77 1.68, O78 1.69, O63 1.69", "C101": "H102 1.17, F104 1.25, F105 1.25", "F103": "Si74 1.64"}, "bader_charges_e": {"O63": -1.61, "Si74": 3.27, "C101": 1.59, "F103": -0.83, "sum over the atoms from the gas": 0.01}, "gap_eV": {"r²SCAN+rVV10": 2.06, "HSE06-D3(BJ)": 3.45}, "dipole_e_Å": -0.39}, {"state": "the path's end", "is": "a minimum", "energy_eV": -1.47, "lengths_Å": {"Si74–F103": 1.57, "O63–C101": 1.36, "F103–C101": 5.39, "Si74–O63": 3.9}, "stiff_vibrations_per_cm": [1347, 1389, 3107], "bonded_neighbours_Å": {"O63": "C101 1.36, Si48 1.65", "Si74": "F103 1.57, F100 1.58, O78 1.59, O77 1.60", "C101": "H102 1.09, F104 1.35, F105 1.37, O63 1.36", "F103": "Si74 1.57"}, "bader_charges_e": {"O63": -1.41, "Si74": 3.27, "C101": 1.78, "F103": -0.83, "sum over the atoms from the gas": -0.25}, "gap_eV": {"r²SCAN+rVV10": 6.28, "HSE06-D3(BJ)": 7.4}, "dipole_e_Å": -0.65}]}, "structures": {"about": "Positions in Å of the reacting groups and the atoms that hold them, with the vacuum along +z. The minima and saddles are r²SCAN+rVV10's. The slab is periodic in its plane, so two bonded atoms may be printed a cell apart.", "the path's start": "Si48 7.62 2.45 12.00; O63 7.21 2.79 13.54; Si74 7.44 1.79 14.80; O77 6.21 0.76 14.91; O78 8.78 0.89 14.81; F100 7.50 2.67 16.11; C101 4.55 4.94 15.30; H102 5.28 5.42 15.94; F103 4.72 3.61 15.29; F104 4.65 5.38 14.04; F105 3.29 5.18 15.72", "the saddle": "Si48 7.60 2.45 12.02; O63 7.11 2.81 13.52; Si74 7.59 1.93 14.89; O77 6.32 0.82 14.84; O78 8.74 0.69 14.87; F100 8.93 3.02 15.19; C101 5.30 4.40 15.14; H102 6.37 4.80 15.42; F103 6.86 2.69 16.14; F104 4.84 4.44 13.98; F105 4.48 3.96 15.98", "the path's end": "Si48 7.53 2.54 11.96; O63 6.84 3.22 13.29; Si74 8.04 0.75 16.05; O77 6.90 0.36 14.99; O78 9.50 0.28 15.61; F100 7.98 2.32 16.19; C101 5.52 3.19 13.60; H102 5.36 3.23 14.68; F103 7.72 0.15 17.46; F104 4.87 4.22 13.01; F105 4.94 2.04 13.12"}, "notes_on_the_results": {"doubts": ["The search met a form of the surface 0.25 eV below the one that it began from, and energies count from the lower. A state that doesn't share that form may be too high by about as much.", "At the saddle none of the step's own bonds is clearly forming or breaking: each is either well beyond a bond's length or little changed by the unstable mode, in which F104 moves most. So it's either a very loose saddle or that of another motion on the way, such as a group's turning. Values that rest on it are this path's, and a better path may lie lower."]}, "run_times": ["search for the lowest product with the learned potential PET-MAD and D3(BJ) (105 atoms): 557 s on 16 vCPUs (AMD EPYC).", "search for the step's paths with the learned potential PET-MAD and D3(BJ), 2 runs (105 atoms): 6,722 to 10,346 s each on 16 vCPUs (AMD EPYC).", "starts for a second search with the learned potential PET-MAD and D3(BJ), 2 runs (105 atoms): 316 to 438 s each on 8 vCPUs (AMD EPYC).", "searches for saddles and their ends with a learned potential, and not DFT, 2 runs (105 atoms): 81 to 124 s each on one shared H100.", "first guesses at the step's saddles with the learned potential PET-MAD and D3(BJ) (105 atoms): 424 s on 16 vCPUs (AMD EPYC).", "relaxations with a learned potential, and not DFT (105 atoms): 62 s on one shared H100.", "checks of the proposed structures with the learned potential PET-MAD and D3(BJ) (105 atoms): 26 s on 8 vCPUs (Intel Xeon).", "single points of a molecule or a capped cluster in HSE06-D3(BJ), ωB97M-V, r²SCAN+rVV10, in a triple-zeta basis, in PySCF, 5 runs (5 to 16 atoms): 31 to 217 s each on 8 vCPUs (AMD EPYC, Intel Xeon).", "CCSD(T) of a molecule or a capped cluster in a triple-zeta basis, with MP2 in a quadruple-zeta one, in PySCF, 2 runs (5 to 11 atoms): 25 to 132 s each on 8 vCPUs (AMD EPYC, Intel Xeon).", "CCSD(T) of a molecule or a capped cluster in a triple-zeta basis, with MP2 in a quadruple-zeta one, in PySCF, 3 runs (16 atoms): 1,157 to 1,768 s each on 16 vCPUs (AMD EPYC)."]}